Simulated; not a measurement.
{"formula": "HoB2", "space_group": "P6/mmm", "property": "surface energy and work function", "of": {"face": "(1 0 -1 1)", "termination": "B, with Ho at 0.38 Å beneath it as cut"}, "method": {"name": "r²SCAN on a slab", "program": "our DFT code", "known_error": "In our r²SCAN tests, work functions were 0.2 eV too low on average and up to 0.7 (37 faces of 16 crystals), and five elements' mean surface energies within 21% of measurement; compounds' are untested."}, "notes": ["The surface stress is rough: in our test on one face of a metal, it went from 0.8 to 1.9 N/m with the mesh and the thickness.", "The cut breaks 38.4 Ho–B (2.69 Å), 12.8 Ho–Ho (3.28 Å) and 6.4 B–B (1.89 Å) bonds per nm², for the two new faces together.", "The slab is bare and stoichiometric. A learned potential (PET-OMat) chose its cut and starting positions, from which r²SCAN relaxed it. A reconstruction may have been missed, and no other thickness was tried.", "The remaining notes are on the crystal's structure and ground state.", "Ho is calculated as trivalent, with its 4f electrons held in the core, so their moment and levels are left out. Its PAW file is pslibrary's, regenerated with an added f projector that was set by agreement with VASP."], "values": {"surface_energy_J_per_m2": 1.91, "work_function_eV": 3.3, "tensile_surface_stress_averaged_over_directions_N_per_m": 2.6, "outer_atoms_move_out_from_slab_middle_A": {"B": -0.3}}, "structure": {"cell": {"a": 3.278, "c": 3.828}, "sites": [["Ho", "1a", 0, 0, 0], ["B", "2d", "1/3", "2/3", 0.5]], "relaxed_in": "r²SCAN", "starting_structure": "a measured one from the Crystallography Open Database", "slab": {"atoms": 21, "thickness_A": 16.0, "surface_cell": {"a": 3.28, "b": 5.04, "gamma": 71.0}}}, "ground_state": {"method": "r²SCAN", "program": "our DFT code", "energy_above_hull_meV_per_atom": 0, "magnetic_order_without_4f_moments": "none"}, "run_times": {"this_property": ["The learned potential PET-OMat, first guess at the structure, which DFT may not use (3 atoms): 9 s on 4 vCPUs (AMD EPYC).", "The learned potential PET-OMat, screening and relaxations of candidate slabs, 3 runs (at most 112 atoms): from 26 s (1 face) to 1.9 min (12 faces) on 16 vCPUs (AMD EPYC), summing to 2.7 min.", "Our DFT code, r²SCAN relaxation in a fixed cell, 4 runs (cell with vacuum, 5 steps): from 18 s (21 atoms, 121 k-points) to 25 s (15 atoms, 110 k-points) on 16 vCPUs (AMD EPYC), summing to 80 s.", "Our DFT code, r²SCAN single point, 5 runs: from 9 s (6 atoms, 2,890 k-points) to 57 s (21 atoms, 289 k-points, cell with vacuum) on 16 vCPUs, summing to 2.4 min.", "Our DFT code, r²SCAN single point, 3 runs: from 27 s (3 atoms, 5,865 k-points) to 59 s (3 atoms, 8,381 k-points) on 4 vCPUs (AMD EPYC), summing to 2.1 min.", "Together these used 1.9 vCPU-hours.", "These runs were for 4 cuts of its faces together."]}}